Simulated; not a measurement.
{"formula": "K2SrCeSe4", "space_group": "P2/m", "property": "orbital make-up of the electronic states", "method": {"name": "r²SCAN+rVV10, with Löwdin's projections of the states", "program": "our DFT code", "known_error": "In our tests on 61 crystals, our DFT code and VASP agreed within 0.05 eV on a centre and 1 point on a share nine times in ten, but another choice of orbitals often changes a share by 10 to 60% of itself, and typically moves a centre by 0.1 eV, or by 0.3 for an early metal's d and 0.7 for a metal's p."}, "notes": ["Our DFT code projects the states on free atoms' orbitals, made orthogonal by Löwdin's method, and our own script averages over energy, so counts and shares are approximate.", "A shell's centre is the mean energy of the middle 80% of its filled states, over all its element's atoms, and its marks are the means around their 10% and 90% points. Its count includes its share of the bonds, so a formally empty shell has one too.", "Energies are from the valence-band top, and states are counted down to −12 eV, or −17 for K 3p, Ce 5d and Se 4p. A shell may have gaps between its marks, so its centre is a mean and needn't be a level. Weight in a distant band can pull a mark far out, and the centre too.", "The shares of the highest filled and the lowest empty state are means over any states that are degenerate with them. Those within 0.3 eV can differ, since a flatter band nearby can outweigh that state.", "The rest of the states lies in shells that aren't named, such as most elements' outer s, or in no orbital, as between the atoms. Most metals' empty p shells aren't projected on, so their neighbours' counts and shares take in part of that weight.", "The empty d shell of Sr is projected on for the shares, and not for the counts.", "The d shells of Sr and Ce are wide enough to take in part of the neighbours' states, so their weight in the filled states can be too high.", "These states are calculated without spin–orbit coupling, which would split Ce 4f and Se 4p.", "The remaining notes are on the crystal's structure and ground state.", "r²SCAN leaves the 4f electron of trivalent Ce at the Fermi level, which can make an insulator a metal. A partly filled 4f shell has several states in r²SCAN, and a calculation can end in one that is up to 0.1 eV per atom above the lowest."], "caution": "The crystal's structure or ground state is in some doubt; see the notes after the results.", "structure": {"cell": {"a": 7.556, "b": 4.368, "c": 7.915, "beta": 108.34}, "sites": [["K", "1a", 0, 0, 0], ["K", "1e", 0.5, 0.5, 0], ["Sr", "1f", 0, 0.5, 0.5], ["Ce", "1g", 0.5, 0, 0.5], ["Se", "2m", 0.2623, 0, 0.7138], ["Se", "2n", 0.281, 0.5, 0.2903]], "relaxed_in": "r²SCAN+rVV10", "starting_structure": "a calculated one from the Alexandria database"}, "values": {"filled_shells": {"K 3p": {"electrons_per_atom": 6.0, "centre_eV": -12.96, "lower_mark_eV": -13.3, "upper_mark_eV": -12.5}, "Ce 5d": {"electrons_per_atom": 2.1, "centre_eV": null, "lower_mark_eV": null, "upper_mark_eV": -1.1}, "Ce 4f": {"electrons_per_atom": 1.0, "centre_eV": -0.66, "lower_mark_eV": -1.3, "upper_mark_eV": -0.3}, "Se 4p": {"electrons_per_atom": 4.9, "centre_eV": -1.17, "lower_mark_eV": -2.1, "upper_mark_eV": -0.4}}, "shares_within_0.3_eV_of_the_valence_band_top_percent": {"Se 4p": 86, "Ce 4f": 9, "Sr 4d": 1, "Ce 5d": 1, "the rest": 2}, "shares_within_0.3_eV_of_the_conduction_band_bottom_percent": {"Ce 4f": 97, "Se 4p": 2}, "shares_of_the_highest_filled_state_percent": {"Se 4p": 97, "Ce 5d": 1, "the rest": 2}, "shares_of_the_lowest_empty_state_percent": {"Ce 4f": 99, "the rest": 1}}, "ground_state": {"method": "r²SCAN+rVV10", "program": "our DFT code", "energy_above_hull_meV_per_atom": 13, "magnetic_order": "none"}, "notes_on_the_results": {"notes": ["Part of Ce 5d lies far down, among the s bands, which pull its lower mark down to −10.8 eV, and can pull its centre too, which comes out at −2.60 eV, so neither is given as a value.", "The highest energy at which K 3p holds most of the states is −12.48 eV, and the next band begins 0.65 eV above that.", "The remaining notes are on the crystal's structure and ground state.", "At its size, the gap in r²SCAN+rVV10 is typically 20 to 40% too narrow, by our tests, and can be under half the real one.", "Its Ce comes out tetravalent, with no moment, which is doubtful in a compound without N, O, F or Cl: in our tests Ce was trivalent in all 30 such compounds that had a gap and a measured structure, though most of their formulas ask for that. So the real crystal, if it exists, may have moments on Ce, and then a narrower gap or none, whatever the method's usual error."]}, "run_times": {"this_property": ["Our DFT code, r²SCAN+rVV10 single point with density of states, 2 runs (8 atoms, 112 k-points, 832-point k-mesh for the density of states): 24 to 46 s each on 16 vCPUs.", "Of these, the runs added for the analysis of the shells (methods run: r²SCAN+rVV10) used 6.4 vCPU-minutes.", "Of these, the runs added for the analysis of the band edges (methods run: r²SCAN+rVV10) used 12 vCPU-minutes.", "A calculation may also rest on runs that weren't added for it."]}}